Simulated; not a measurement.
{"formula": "LaFePoO6", "space_group": "P-31c", "property": "refractive index and optical absorption", "method": {"name": "r²SCAN+U by independent particles, moved to HSE06's gap, without excitons, local fields, phonons or spin–orbit coupling", "program": "dft", "known_error": "We have no test on magnets, and in our tests on 54 other crystals with direct gaps over 1.2 eV, it missed the refractive index measured below the gap by 3% on average."}, "notes": ["In a magnet one shift for all transitions is crude, and those within an ion's own shell, which colour many such crystals, are missing. If p, d or f levels of Po form a band edge, spin–orbit coupling mixes them, which can brighten a weak or forbidden transition, though not one that parity forbids. r²SCAN+U misplaces the f levels of La, so the transitions from or to them are unreliable.", "The onsets share the error of HSE06's gap. In our tests on 44 magnetic insulators of 3d metals, HSE06 missed the measured gap, mostly an edge of absorption, by 0.7 eV on average, and was usually too wide.", "The remaining notes are on the crystal's structure and ground state.", "Nearly all the compounds of Po from which the hull is built are copies of like elements' compounds, so a missing competing phase is likelier than usual.", "In our tests on oxides, the gap in r²SCAN with a U missed measured ones by 0.5 eV on average, and was about as often too wide as too narrow.", "r²SCAN+U can choose the wrong magnetic order, or give one to a crystal that really has none."], "caution": "Some of these results are doubtful; see the notes after them.", "values": {"refractive_index_at_long_wavelengths": 2.08, "electronic_permittivity": 4.32, "refractive_index_at_589_nm": 2.16, "refractive_index_at_589_nm_by_polarisation": {"across c": 2.2, "along c": 2.09}, "birefringence_at_long_wavelengths": 0.09, "birefringence_at_589_nm": 0.112, "abbe_number": 15, "onset_of_direct_absorption_at_1_per_μm_eV": 2.94, "onset_above_band_gap_eV": 0.21, "onset_of_direct_absorption_at_10_per_μm_eV": 3.88, "direct_absorption_at_589_nm_per_μm": 0, "efficiency_of_an_ideal_solar_cell_0.5_μm_thick_by_direct_absorption_percent": 4.3}, "structure": {"cell": {"a": 5.338, "c": 10.458}, "sites": [["La", "2b", 0, 0, 0], ["Fe", "2c", "1/3", "2/3", 0.25], ["Po", "2d", "2/3", "1/3", 0.25], ["O", "12i", -0.0015, 0.3673, 0.6418]], "relaxed_in": "r²SCAN+U (U = 2.5 eV on Fe)", "starting_structure": "a guess, made by putting other elements into another crystal's structure, with its cell estimated from like compounds, by learned potentials and a fit to DFT's volumes"}, "ground_state": {"method": "r²SCAN+U", "program": "dft", "energy_above_hull_meV_per_atom": 38, "magnetic_order": "antiferromagnetic"}, "notes_on_the_results": {"notes": ["Every transition is moved up by 1.02 eV, which makes the least direct gap 2.86 eV, as in HSE06. The band gap in HSE06 is 2.73 eV, and without phonons nothing is absorbed between the two.", "The transition across r²SCAN+U's least direct gap is weak: its Kane energy 2|p|²/m is 0.01 eV, as a mean over polarisations (0.02 across c and 0.00 along c). That is summed over the 2 transitions within about 0.03 eV of the lowest. The first transition at that point whose mean Kane energy is 1 eV or more lies 1.00 eV higher.", "The polarisations' onsets lie close together: their spread, from where one reaches 1 per μm to where all do, is 0.08 eV.", "Up to 10 eV, the mean ε₂, smoothed by 0.1 eV, has 5 peaks, of which the lowest in energy and the most prominent are 0.45 at 3.1 eV, 3.4 at 4.4 eV, 2.9 at 5.7 eV and 6.3 at 7.6 eV.", "Sunlight (AM1.5G) offers 3.7 mA/cm² above the band gap of 2.73 eV, of which a film 500 nm thick on a mirror, with no reflection at its front, absorbs 1.9 by direct transitions. With only the radiative loss of a perfect absorber with that gap, a film's efficiency would be 4.3%.", "The order of its spins splits polarisations that the given structure makes alike, so the spread of the onsets is unsure, and the birefringence may owe something to that order."]}, "run_times": {"this_property": ["HSE06 single point with band energies (36 atoms, 16 k-points, bands at 7 k-points, spin-polarised): 3.1 min on 32 vCPUs (Intel Xeon).", "r²SCAN+U single point with independent-particle optics, 2 runs (36 atoms, 96 k-points, spin-polarised): 1.7 min (1 k-point for the optics, 120 empty bands) and 2.7 h (178 empty bands, k·p interpolation between the k-points) on 16 vCPUs (Intel Xeon).", "Together these used 45 vCPU-hours."]}}